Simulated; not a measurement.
{"formula": "La12Co6Sb", "space_group": "Im-3", "property": "magnetic ground state among collinear orders", "method": {"name": "r²SCAN", "program": "dft", "known_error": "On metals of V to Ni other than oxides and halides in our tests, it told rightly whether a magnet has a net moment or is an antiferromagnet in 82 of 96, made strong magnets' net moments 14% too large on average, and gave moments to 13 of 22 that have no magnetic order. Its competing phases and elements may have used any of our builds. Put on one zero, their energies agreed within 0.13 meV per atom in nine of ten, but about one magnetic run in fifty ended in another state."}, "notes": ["The moments are spins alone, and a site's is that within a sphere whose radius is about 0.4 of its atom's shortest bond.", "The values with spin–orbit coupling rest on a further run, with no atom moved and the spins started along c. All the others leave it out.", "Moments that are too large can reverse the polarisation's sign, as they do in iron.", "r²SCAN puts the magnetic metals Cr, Fe and Co too low in energy beside many of their compounds, so one that has been made can seem unstable, most of all where that element is among its competing phases.", "In our tests r²SCAN made most magnetic metals' net moments too large, a few by over half. A weak moment can be several times too large, and even a large one may not be real."], "caution": "Some of these results are doubtful; see the notes after them.", "values": {"magnetic_order": "ferrimagnetic", "kind_of_order_is_decided_in_this_method": true, "net_moment_μB_per_formula_unit": 0.56, "magnetisation_T": 0.012, "site_moments_μB": {"La": [0.01, -0.01, -0.07], "Co": [0.87, 0.79, -0.91]}, "spin_polarisation_at_fermi_level_percent": -1, "with_spin_orbit": {"sizes_of_spin_moments_μB": {"Co": {"from": 0.79, "to": 0.9}}, "net_spin_moment_μB_per_formula_unit": 0.7}, "without_it_on_the_same_k_points": {"sizes_of_spin_moments_μB": {"Co": {"from": 0.8, "to": 0.9}}, "net_spin_moment_μB_per_formula_unit": 0.7}, "list_of_orders": [{"order": "the ground state's order (spins opposed in 2/3 of the Co–Co pairs at 4.12 Å and 2/3 at 6.56 Å)", "energy_meV_per_magnetic_atom": -15.9}, {"order": "spins opposed in 1/3 of the Co–Co pairs at 4.12 Å and 2/3 at 6.56 Å", "energy_meV_per_magnetic_atom": -11.6}, {"order": "spins opposed in all of the Co–Co pairs at 4.12 Å and none at 6.56 Å", "energy_meV_per_magnetic_atom": -3.1}, {"order": "spins opposed in all of the Co–Co pairs at 4.12 Å and all at 6.56 Å (0.9 μB on only 2/3 of the Co)", "energy_meV_per_magnetic_atom": -2.4}, {"order": "parallel spins", "energy_meV_per_magnetic_atom": 0}]}, "structure": {"cell": {"a": 10.201}, "sites": [["La", "24g", 0, 0.1929, 0.3117], ["Co", "12e", 0.1114, 0, 0.5], ["Sb", "2a", 0, 0, 0]], "relaxed_in": "r²SCAN", "starting_structure": "a calculated one from the Alexandria database"}, "ground_state": {"method": "r²SCAN", "program": "dft", "energy_above_hull_meV_per_atom": 75}, "notes_on_the_results": {"notes": ["By their coarse meshes of k-points, the list's energies can be several meV off.", "The polarisation is averaged over about 0.1 eV, and is negative since it favours the minority spin.", "Spins are parallel out to 2.27 Å, and opposed in 2/3 of the Co–Co pairs at 4.12 Å.", "This is the lowest state found from 11 collinear starts. The list's distances and energies, per Co, are from rougher runs with fewer k-points, on the structure relaxed from parallel spins. With the full k-points, and relaxed only where that promised a gain, this state lies 16.3 meV per Co below parallel spins. Relaxing this order promised next to no gain, so its structure is the one to which the parallel start relaxed. The list leaves out further states, from +1.8 up.", "By our own fit to the orders' energies, the couplings compete. So a non-collinear order, which this search leaves out, is likely to be lower."]}}